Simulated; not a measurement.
{"material": "Ba(110) on YOF(0001) (rhombohedral oxyfluoride structure)", "family": "metal films on oxides and halides", "design": {"metal": "Ba(110)", "substrate": "YOF(0001)"}, "interface": "Ba(110) on YOF(0001) (rhombohedral oxyfluoride structure)", "metal_structure": "bcc", "model": "A clean film on a clean face, at 0 K. It is strained to a common cell with at least six of its atoms to a layer, and never to a smaller one or a multiple of that, even where the two lattices match, so it usually meets the face at many different sites. The work of adhesion is the work to part them, or twice the metal's surface energy if that is less. The contact angle follows from it by the Young–Dupré equation.", "method": "r²SCAN+rVV10 with PAW at 450 eV, in the DFT code. The learned potential PET-MAD searched for the face's reconstruction and the film's placing, and DFT relaxed the lowest that it found, with the ceramic's lower half held and the film's outer layers rigid. There is no dipole correction. Each material's crystal and surface energy, and an insulator's band edges, were calculated once beforehand, and aren't among this design's timed runs.", "check_against_measurements": {"summary": "The work of adhesion was compared with published wetting, mostly read at second hand (Harding 1970, Ogino 1973, Li 1992, Gladkikh 2015, and others). Nearly all is of liquid drops, whose works were divided by 0.78, the median ratio of the liquids' measured tensions to the calculated surface energies. On 46 pairs, changes were 0.73 J/m² off, against 0.84 for predicting none, but changes of substrate alone were no better than predicting none, and Fe, Co and Ni on silica came out about 1 J/m² too low. So the least change is supported only for a change of metal. A single contact angle, fitted to all pairs, does better, at 0.60. Pairs that reacted in the laboratory were left out, though some are allowed here, such as Ti on MgO. The angle was not scored, and the height and the barrier are unchecked. Three pairs that were found later, on Y₂O₃ and BaTiO₃, were missed by 0.4 to 0.6 J/m², and leave those figures nearly as they are. Only 16 of the listed crystals were compared, so the rest are unchecked, as are films of Sb, Bi and compounds.", "properties": {"work of adhesion": {"bar": "missed, with an error in a change of 0.73 J/m² where at most 0.45 was allowed, and 73% of signs right where 80% were needed", "least_change_taken_as_resolved": "0.8 J/m²"}}, "failed": {"a work of adhesion's change between two substrates": "an error in a change of 0.68 J/m², against a bar of 0.45 and 0.60 for predicting no change"}}, "warnings": ["A barrier below about 1 eV may be no barrier at all, since r²SCAN's Fermi level stops near its own conduction edge, which lies up to 0.8 eV below HSE06's."], "work_of_adhesion_J_per_m2": 0.34, "work_to_part_J_per_m2": 0.34, "work_to_part_before_sides_relax_J_per_m2": 0.39, "work_to_part_by_PET_MAD_J_per_m2": 0.62, "given_back_as_sides_relax_J_per_m2": {"film": 0.02, "ceramic": 0.04}, "contact_angle_degrees": 99, "metal_surface_energy_J_per_m2": 0.4, "ceramic_surface_energy_mean_of_both_faces_J_per_m2": 0.68, "first_layer_above_highest_ceramic_atom_angstrom": 2.63, "first_layer_to_nearest_ceramic_atom": {"Ba–F": {"least_angstrom": 2.72, "mean_angstrom": 2.88, "film_atoms": 6, "film_atoms_near_the_least": 5, "near_means_within_angstrom": 0.35}, "Ba–Y": {"least_angstrom": 4.0, "mean_angstrom": 4.11, "film_atoms": 6, "film_atoms_near_the_least": 6, "near_means_within_angstrom": 0.35}, "Ba–O": {"least_angstrom": 4.25, "mean_angstrom": 4.58, "film_atoms": 6, "film_atoms_near_the_least": 2, "near_means_within_angstrom": 0.35}}, "in_the_top_angstrom_of_a_cell_of_the_bare_face": "1 F", "area_angstrom2": 111.7, "film_principal_strains": [0.055, -0.0051], "angle_as_laid_between_film_shortest_in_plane_bond_and_face_shortest_repeat_degrees": 13.9, "k_mesh": [3, 3, 1], "electron_barrier_with_HSE06_edges_eV": 0.91, "ceramic_HSE06_gap_on_its_mesh_eV": 6.66, "barrier_range_over_the_middle_atoms_eV": 0.15, "barrier_definition": "The bulk's HSE06 conduction edge, lined up on the electrostatic potential at the slab's middle atoms, less the slab's r²SCAN+rVV10 Fermi level. The range is the span of those atoms' line-ups. That span is between single sites of a thin, relaxed slab, and isn't the mean's error. In 173 test designs the innermost atoms alone moved the mean by at most about 0.25 eV.", "bulk_HSE06_and_r2SCAN_edges_seconds_on_16_CPUs": 13, "crystals": ["YOF is indexed in R-3m, with a = 3.786 Å, c = 18.834 Å, as DFT relaxed it. It started from the Crystallography Open Database's entry 2106385, which PET-MAD relaxed first."], "structure_relaxed_by_PET_MAD": {"cell_angstrom": [[7.572, 6.558, 0.0], [-5.679, 9.836, 0.0], [0.0, 0.0, 35.535]], "elements": ["F", "F", "F", "F", "F", "F", "F", "F", "F", "Y", "Y", "Y", "Y", "Y", "Y", "Y", "Y", "Y", "O", "O", "O", "O", "O", "O", "O", "O", "O", "O", "O", "O", "O", "O", "O", "O", "O", "O", "Y", "Y", "Y", "Y", "Y", "Y", "Y", "Y", "Y", "F", "F", "F", "F", "F", "F", "F", "F", "F", "F", "F", "F", "F", "F", "F", "F", "F", "F", "Y", "Y", "Y", "Y", "Y", "Y", "Y", "Y", "Y", "O", "O", "O", "O", "O", "O", "O", "O", "O", "O", "O", "O", "O", "O", "O", "O", "O", "O", "Y", "Y", "Y", "Y", "Y", "Y", "Y", "Y", "Y", "F", "F", "F", "F", "F", "F", "F", "F", "F", "Ba", "Ba", "Ba", "Ba", "Ba", "Ba", "Ba", "Ba", "Ba", "Ba", "Ba", "Ba", "Ba", "Ba", "Ba", "Ba", "Ba", "Ba", "Ba", "Ba", "Ba", "Ba", "Ba", "Ba"], "positions_angstrom": [[3.785, 13.114, 5.5], [-1.894, 9.835, 5.5], [-0.001, 13.114, 5.5], [5.678, 9.835, 5.5], [-0.001, 6.556, 5.5], [1.892, 9.835, 5.5], [1.892, 16.393, 5.5], [1.892, 3.278, 5.5], [3.785, 6.556, 5.5], [-1.894, 7.649, 6.562], [-0.0, 10.928, 6.562], [1.892, 14.207, 6.562], [-0.0, 4.37, 6.562], [1.892, 7.649, 6.562], [3.786, 10.928, 6.562], [-3.786, 10.928, 6.562], [3.786, 4.37, 6.562], [5.678, 7.649, 6.562], [-0.001, 8.742, 7.126], [1.892, 12.021, 7.126], [-3.787, 8.742, 7.126], [1.892, 5.464, 7.126], [3.785, 8.742, 7.126], [-1.894, 5.464, 7.126], [-1.894, 12.021, 7.126], [5.678, 5.464, 7.126], [-0.001, 2.185, 7.126], [-1.893, 7.65, 8.813], [-0.0, 10.928, 8.813], [1.893, 14.207, 8.813], [-0.0, 4.371, 8.813], [1.893, 7.65, 8.813], [3.786, 10.928, 8.813], [-3.786, 10.928, 8.813], [3.786, 4.371, 8.813], [5.679, 7.65, 8.813], [-0.0, 8.743, 9.375], [1.893, 12.021, 9.375], [-3.786, 8.743, 9.375], [1.893, 5.464, 9.375], [3.786, 8.743, 9.375], [-1.893, 5.464, 9.375], [-1.893, 12.021, 9.375], [5.679, 5.464, 9.375], [-0.0, 2.185, 9.375], [-3.786, 6.558, 10.426], [-1.893, 9.836, 10.426], [0.0, 13.115, 10.426], [-1.893, 3.279, 10.426], [0.0, 6.558, 10.426], [1.893, 9.836, 10.426], [0.0, 0.0, 10.426], [1.893, 3.279, 10.426], [3.786, 6.558, 10.426], [-0.005, 8.748, 11.856], [1.882, 12.035, 11.859], [-3.798, 8.747, 11.863], [1.906, 5.464, 11.852], [3.791, 8.735, 11.861], [-1.896, 5.472, 11.854], [-1.894, 12.031, 11.865], [5.68, 5.452, 11.862], [0.002, 2.18, 11.856], [3.777, 13.113, 12.811], [-1.901, 9.844, 12.799], [-0.007, 13.119, 12.825], [5.684, 9.835, 12.796], [-0.006, 6.555, 12.794], [1.899, 9.836, 12.795], [1.892, 16.391, 12.815], [1.89, 3.292, 12.811], [3.792, 6.554, 12.816], [-1.905, 7.66, 13.426], [0.002, 10.929, 13.431], [1.882, 14.206, 13.469], [0.009, 4.377, 13.411], [1.891, 7.639, 13.422], [3.781, 10.937, 13.409], [-3.795, 10.943, 13.44], [3.785, 4.377, 13.468], [5.69, 7.631, 13.436], [3.783, 13.102, 15.197], [-1.908, 9.853, 15.156], [-0.02, 13.103, 15.221], [5.687, 9.838, 15.101], [-0.019, 6.549, 15.152], [1.913, 9.821, 15.143], [1.918, 16.388, 15.223], [1.878, 3.301, 15.199], [3.792, 6.573, 15.205], [-1.888, 7.671, 15.617], [0.013, 10.89, 15.62], [1.893, 14.193, 15.67], [-0.024, 4.376, 15.621], [1.863, 7.65, 15.612], [3.795, 10.911, 15.614], [-3.78, 10.942, 15.634], [3.776, 4.382, 15.676], [5.687, 7.672, 15.637], [0.023, 8.742, 16.833], [1.798, 11.879, 16.986], [-3.641, 8.63, 17.033], [1.879, 5.61, 17.011], [3.99, 8.895, 16.99], [-1.896, 5.282, 16.989], [-2.088, 12.028, 17.033], [5.744, 5.452, 17.004], [-0.144, 2.299, 16.992], [2.53, 2.28, 19.53], [1.655, 6.519, 19.575], [1.291, 11.04, 19.522], [6.076, 5.55, 19.66], [5.616, 9.897, 19.07], [-2.799, 7.791, 19.57], [0.5, 0.67, 22.971], [-0.319, 5.0, 22.901], [-0.803, 9.416, 22.941], [4.147, 3.955, 22.996], [3.672, 8.351, 22.858], [2.899, 12.723, 22.969], [2.303, 2.318, 26.494], [1.672, 6.69, 26.494], [1.041, 11.061, 26.494], [6.089, 5.597, 26.494], [5.458, 9.968, 26.494], [-2.745, 7.783, 26.494], [0.41, 0.679, 30.035], [-0.221, 5.05, 30.035], [-0.852, 9.422, 30.035], [4.196, 3.958, 30.035], [3.565, 8.329, 30.035], [2.934, 12.701, 30.035]]}, "structure_relaxed_by_DFT": {"cell_angstrom": [[7.572, 6.558, 0.0], [-5.679, 9.836, 0.0], [0.0, 0.0, 35.535]], "elements": ["F", "F", "F", "F", "F", "F", "F", "F", "F", "Y", "Y", "Y", "Y", "Y", "Y", "Y", "Y", "Y", "O", "O", "O", "O", "O", "O", "O", "O", "O", "O", "O", "O", "O", "O", "O", "O", "O", "O", "Y", "Y", "Y", "Y", "Y", "Y", "Y", "Y", "Y", "F", "F", "F", "F", "F", "F", "F", "F", "F", "F", "F", "F", "F", "F", "F", "F", "F", "F", "Y", "Y", "Y", "Y", "Y", "Y", "Y", "Y", "Y", "O", "O", "O", "O", "O", "O", "O", "O", "O", "O", "O", "O", "O", "O", "O", "O", "O", "O", "Y", "Y", "Y", "Y", "Y", "Y", "Y", "Y", "Y", "F", "F", "F", "F", "F", "F", "F", "F", "F", "Ba", "Ba", "Ba", "Ba", "Ba", "Ba", "Ba", "Ba", "Ba", "Ba", "Ba", "Ba", "Ba", "Ba", "Ba", "Ba", "Ba", "Ba", "Ba", "Ba", "Ba", "Ba", "Ba", "Ba"], "positions_angstrom": [[3.785, 13.114, 5.5], [-1.894, 9.835, 5.5], [-0.001, 13.114, 5.5], [5.678, 9.835, 5.5], [-0.001, 6.556, 5.5], [1.892, 9.835, 5.5], [1.892, 16.393, 5.5], [1.892, 3.278, 5.5], [3.785, 6.556, 5.5], [-1.894, 7.649, 6.562], [-0.0, 10.928, 6.562], [1.892, 14.207, 6.562], [-0.0, 4.37, 6.562], [1.892, 7.649, 6.562], [3.786, 10.928, 6.562], [-3.786, 10.928, 6.562], [3.786, 4.37, 6.562], [5.678, 7.649, 6.562], [-0.001, 8.742, 7.126], [1.892, 12.021, 7.126], [-3.787, 8.742, 7.126], [1.892, 5.464, 7.126], [3.785, 8.742, 7.126], [-1.894, 5.464, 7.126], [-1.894, 12.021, 7.126], [5.678, 5.464, 7.126], [-0.001, 2.185, 7.126], [-1.893, 7.65, 8.813], [-0.0, 10.928, 8.813], [1.893, 14.207, 8.813], [-0.0, 4.371, 8.813], [1.893, 7.65, 8.813], [3.786, 10.928, 8.813], [-3.786, 10.928, 8.813], [3.786, 4.371, 8.813], [5.679, 7.65, 8.813], [-0.0, 8.743, 9.375], [1.893, 12.021, 9.375], [-3.786, 8.743, 9.375], [1.893, 5.464, 9.375], [3.786, 8.743, 9.375], [-1.893, 5.464, 9.375], [-1.893, 12.021, 9.375], [5.679, 5.464, 9.375], [-0.0, 2.185, 9.375], [-3.786, 6.558, 10.426], [-1.893, 9.836, 10.426], [0.0, 13.115, 10.426], [-1.893, 3.279, 10.426], [0.0, 6.558, 10.426], [1.893, 9.836, 10.426], [0.0, 0.0, 10.426], [1.893, 3.279, 10.426], [3.786, 6.558, 10.426], [-0.005, 8.746, 11.793], [1.883, 12.025, 11.792], [-3.798, 8.743, 11.8], [1.903, 5.462, 11.793], [3.796, 8.739, 11.792], [-1.888, 5.463, 11.788], [-1.904, 12.024, 11.795], [5.679, 5.46, 11.797], [-0.0, 2.18, 11.791], [3.77, 13.11, 12.835], [-1.91, 9.838, 12.825], [-0.014, 13.121, 12.855], [5.689, 9.835, 12.825], [0.007, 6.55, 12.82], [1.891, 9.844, 12.814], [1.891, 16.378, 12.848], [1.898, 3.287, 12.847], [3.796, 6.549, 12.841], [-1.899, 7.64, 13.384], [-0.021, 10.935, 13.393], [1.877, 14.192, 13.419], [0.011, 4.369, 13.39], [1.906, 7.655, 13.378], [3.788, 10.932, 13.376], [-3.804, 10.94, 13.407], [3.787, 4.371, 13.42], [5.693, 7.642, 13.406], [3.764, 13.105, 15.1], [-1.927, 9.827, 15.068], [-0.024, 13.114, 15.145], [5.685, 9.848, 15.07], [0.019, 6.554, 15.063], [1.883, 9.855, 15.048], [1.91, 16.35, 15.12], [1.903, 3.302, 15.129], [3.797, 6.552, 15.1], [-1.87, 7.629, 15.616], [-0.037, 10.901, 15.633], [1.894, 14.178, 15.704], [-0.001, 4.383, 15.66], [1.907, 7.69, 15.616], [3.78, 10.922, 15.632], [-3.804, 10.918, 15.653], [3.782, 4.388, 15.715], [5.686, 7.662, 15.652], [0.006, 8.743, 16.637], [1.807, 11.885, 16.796], [-3.664, 8.662, 16.818], [1.874, 5.61, 16.807], [3.816, 8.788, 16.672], [-1.898, 5.427, 16.71], [-2.007, 11.97, 16.815], [5.72, 5.508, 16.812], [-0.047, 2.217, 16.701], [2.598, 2.365, 19.458], [1.687, 6.47, 19.454], [1.336, 11.175, 19.462], [6.033, 5.617, 19.514], [5.558, 10.0, 19.316], [-2.913, 7.94, 19.461], [0.481, 0.728, 22.904], [-0.216, 5.05, 22.917], [-0.792, 9.462, 22.905], [4.252, 3.983, 22.981], [3.621, 8.366, 22.88], [3.002, 12.744, 22.975], [2.345, 2.342, 26.491], [1.714, 6.714, 26.491], [1.083, 11.085, 26.491], [6.131, 5.621, 26.491], [5.5, 9.992, 26.491], [-2.703, 7.807, 26.491], [0.452, 0.703, 30.033], [-0.179, 5.074, 30.033], [-0.81, 9.446, 30.033], [4.238, 3.982, 30.033], [3.607, 8.353, 30.033], [2.976, 12.725, 30.033]]}, "run_times": ["search of a film's placings with PET-MAD (132 atoms): 218 s on 16 vCPUs (AMD EPYC).", "r²SCAN+rVV10 relaxation of a slab, 5 runs (24 to 132 atoms): 48 to 1,425 s each on 16 vCPUs (AMD EPYC, Intel Xeon).", "r²SCAN+rVV10 levels of a slab (132 atoms): 108 s on 16 vCPUs (AMD EPYC)."]}